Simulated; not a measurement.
{"formula": "YAl3N4", "space_group": "Cm", "property": "a calculation that gave no result", "of": {"calculation": "a search for hops in a learned potential", "settings": {"ion": "N", "by": "vacancy"}}, "method": {"name": "a search for hops in a learned potential, for the crystal as relaxed in r²SCAN", "program": "UPET 0.3.1, and the DFT code"}, "notes": ["The remaining notes are on the crystal's structure and ground state.", "The gap in r²SCAN is typically 20 to 30% too narrow, by our tests."], "structure": {"cell": {"a": 11.845, "b": 3.27, "c": 5.734, "beta": 118.32}, "sites": [["Y", "2a", 0, 0, 0], ["Al", "2a", 0.236, 0, 0.8851], ["Al", "2a", 0.4981, 0, 0.4855], ["Al", "2a", 0.7509, 0, 0.4139], ["N", "2a", 0.0531, 0, 0.6809], ["N", "2a", 0.3038, 0, 0.2897], ["N", "2a", 0.5733, 0, 0.2668], ["N", "2a", 0.7878, 0, 0.784]], "relaxed_in": "r²SCAN", "starting_structure": "an ordered model of a disordered alloy, made by putting other elements into a structure from the Materials Project or the Crystallography Open Database and relaxing it with the learned potential PET-OMat"}, "ground_state": {"method": "r²SCAN", "program": "dft", "energy_above_hull_meV_per_atom": 276, "magnetic_order": "none"}, "notes_on_the_results": {"notes": ["No barrier is given for N by vacancies, since the search in the learned potential failed to reach the saddle of a hop that may decide the barrier, and a second search, in PET-OMat, gave no sound path either. So DFT had no sound path to calculate. The search ran in the learned potential PET-MAD, in a supercell of 64 atoms that repeats every 8.7 Å, with the crystal's lattice held. The vacancy and its saddles were then relaxed again in a cell of 320 atoms (16.7 Å), whose energies are given. The potential has no notion of charge. The vacancy is lowest at N3. It is as low at N2, 0.80 eV higher at N1 and 0.87 eV higher at N4. Energies are counted from the vacancy's lowest form. The vacancy's lowest hops are one from N2 to N4, of 3.26 Å along ⟨011⟩, with its saddle at 1.66 eV (3.26 in the smaller cell); one from N3 to N2, of 3.13 Å, at 1.89 eV (3.60 in the smaller cell); one from N2 to N1, of 3.18 Å, at 2.08 eV (3.17 in the smaller cell); one from N4 to N4, of 3.27 Å along b, at 2.18 eV (2.71 in the smaller cell); one from N3 to N4, of 2.85 Å in the ac plane, at 2.20 eV (3.32 in the smaller cell). Of 22 candidate hops, 9 were followed to a saddle. As the potential relaxes them, without DFT, the hops that it followed to a saddle cross the crystal along b at 1.66 eV, which fails a check and may be far off. That figure doesn't count as a value. Halfway along, and roughly relaxed by the potential in the smaller cell, one hop whose saddle wasn't reached lies at 2.59 eV. The search broke down there, so that is no result. Its band had its highest image at 2.88 eV when given up, which is no result either. The search was then repeated with PET-OMat as the potential. As the potential relaxes them, without DFT, the hops that it followed to a saddle cross the crystal along b at 1.66 eV, which fails a check and may be far off. That figure doesn't count as a value. Halfway along, and roughly relaxed by the potential in the smaller cell, one hop whose saddle wasn't reached lies at 2.43 eV. The search broke down there, so that is no result. Its band had its highest image at 11.76 eV when given up, which is no result either. Every barrier, place, length and energy here, but the perfect crystal's, comes from structures that the learned potential relaxed and DFT didn't. Fixed settings of the search for hops, unless a run says otherwise: BFGS relaxes the defect's forms to 0.015 eV/Å or for 150 steps, whichever comes first. A band starts with 5 to 9 images between its ends, and has springs of 1 eV/Å² and the improved tangent. FIRE moves it to 0.3 eV/Å or for 25 steps, and then, with its top image climbing and looser limits for the others, to 0.04 eV/Å or for 80 steps. A band that passes a resting place is split there. A top image that hasn't settled is then moved on its own, by BFGS. A hop is given up if its ends relax to other places, if over 0.12 eV/Å is left on its top image, or if an atom jumps over 2.2 Å between images. In a larger cell BFGS relaxes each form and saddle to 0.01 eV/Å or for 110 steps, with a saddle kept from moving along its band. Any band still running 120 minutes into the search is stopped, and so is any relaxation at 180 minutes. Within one search, any second potential only recalculates the energies, with no atom moved, and its figures aren't given here."]}, "run_times": {"this_calculation": ["The learned potential PET-MAD, relaxations and nudged elastic bands for a vacancy's hops (63 atoms, at least 9 paths, minima and saddles relaxed again with 319 atoms): 16 min on 16 vCPUs (Intel Xeon).", "The learned potential PET-OMat, relaxations and nudged elastic bands for a vacancy's hops (63 atoms, at least 9 paths, minima and saddles relaxed again with 319 atoms): 20 min on 16 vCPUs (Intel Xeon).", "Together these used 9.6 vCPU-hours."]}}